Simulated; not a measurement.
{"formula": "InMoOF2", "space_group": "P4/mmm", "property": "barrier to an ion's migration", "of": {"ion": "F", "charge": -1, "mechanism": "vacancy", "path": "the easiest"}, "method": {"name": "a search for hops in the learned potential PET-OMat, which gave no path to be calculated in r²SCAN+U (U = 2.7 eV on Mo)", "program": "UPET 0.3.1 and ASE 3.30", "known_error": "For halide vacancies in seven simple salts in our tests, plain r²SCAN missed measured barriers by about 0.15 eV on average, and made the fluorides' too low; none of those tests was on a magnet."}, "notes": ["Within one search, any second potential only recalculates the energies, with no atom moved, and its figures aren't given here.", "The remaining notes are on the crystal's structure and ground state.", "The gap in r²SCAN+U may be too narrow, but a U on Mo or W can also open a gap in a crystal that is really a metal.", "r²SCAN+U can choose the wrong magnetic order, or give one to a crystal that really has none."], "caution": "Some of these results are doubtful; see the notes after them.", "values": {"barrier_eV": null}, "structure": {"cell": {"a": 4.263, "c": 4.103}, "sites": [["In", "1a", 0, 0, 0], ["Mo", "1d", 0.5, 0.5, 0.5], ["O", "1c", 0.5, 0.5, 0], ["F", "2e", 0, 0.5, 0.5]], "relaxed_in": "r²SCAN+U (U = 2.7 eV on Mo)", "starting_structure": "a calculated one from the Alexandria database"}, "ground_state": {"method": "r²SCAN+U", "program": "dft", "energy_above_hull_meV_per_atom": 251, "magnetic_order": "antiferromagnetic"}, "notes_on_the_results": {"notes": ["No barrier is given, since the perfect crystal is unstable in the learned potential PET-OMat: relaxed from small random shifts, its atoms end up to 0.5 Å from their sites, and its energy falls by 50 meV per atom, which is too far for the search to follow hops between those sites. That rests on structures that the potential relaxed and DFT didn't.", "The remaining notes are on the crystal's structure and ground state.", "The lowest calculated mixture of competing phases rests on the fitted energy of Mo, with which that metal's compounds are usually off by 0.1 eV for each of its atoms, and seldom by over 0.3. Alloys and other metal-rich compounds of Mo are left out in r²SCAN+U, and one of them might lower the mixture."]}, "run_times": {"this_property": ["The learned potential PET-OMat, relaxations and nudged elastic bands for a vacancy's hops, unfinished (79 atoms): 54 s on 16 vCPUs (AMD EPYC)."]}}